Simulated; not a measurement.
{"formula": "Sn2OF5", "space_group": "C2/m", "property": "band gap's change with temperature", "method": {"name": "the non-adiabatic theory of Allen, Heine and Cardona, with r²SCAN's electrons and harmonic phonons from displaced atoms in a supercell, and a learned potential's thermal expansion", "program": "VASP 6.6.1, with our DFT code for the Born charges, the electronic permittivity and the expansion's effect on the gap; UPET 0.3.1 for the learned potentials; phonopy 4.13.0 to test the phonons; and our own scripts for the force constants, the longest polar waves, Fröhlich's estimate and the expansion", "known_error": "In our tests on tetrahedral group IV, III–V and II–VI semiconductors, 12 slopes near 300 K were typically 12% off measurement, mostly too gentle, and 15 zero-point shifts 40% off (most against the values in Miglio et al., arXiv:2011.12765), mostly too large in size, but other crystals may err far more: in LiH the method missed nearly all of the gap's measured fall from 0 to 300 K."}, "notes": ["Each shift, and each change of the cell, is from the static crystal, whose atoms are at rest. A band edge's shift is positive upward in energy. The edges' wave vectors are the ground state's, and a real or warm crystal may order its valleys otherwise. Excitons, spin–orbit coupling and the phonons' anharmonicity are left out.", "The thermal expansion is by the quasi-harmonic approximation to first order, in the learned potential PET-OMAD, on a structure that the potential relaxed and DFT didn't. Its strains are put on the cell that is given, and DFT gives their effect on the gap.", "Such potentials' expansions are typically 10 to 20% off measurement, and sometimes far more, and they often err on which axis expands more.", "The phonons were calculated in one supercell, of 64 atoms and with one wave vector for its electrons, and interpolated to a mesh of 14×14×12, with a correction for longer polar waves.", "A broadening of the levels by 20 meV leaves the polar phonons' part of the slope unsure by about 20%, and usually too steep.", "The real gap of some compounds of divalent Sn widens with warming. If this is such a crystal, even the slope's sign may be wrong. After our tests, and with our DFT code, this method gave PbTe +0.03 meV/K in all and −0.08 at a fixed lattice, against a measured +0.3 to +0.5 (quoted in arXiv:1809.02643).", "Fröhlich's binding, αħω, is what the field of the polar phonons alone would give a carrier at its band edge, and is only for comparison. Its mass is the square of the mean of √m over directions and over the edge's bands, a polar phonon's energy from the edge.", "A band edge's k is in the reciprocal vectors of the cell that is given.", "The gap at 300 K is the ground state's gap without spin–orbit coupling plus the shift, so it has that gap's error.", "The remaining notes are on the crystal's structure and ground state.", "The gap of a halide in r²SCAN is typically 25 to 35% too narrow, by our tests."], "caution": "Some of these results are doubtful; see the notes after them.", "values": {"slope_at_300_K_meV_per_K": -1.82, "zero_point_shift_meV": -659, "shift_at_300_K_meV": -1010, "change_from_0_to_300_K_meV": -351, "band_gap_at_300_K_in_r²SCAN_eV": 1.54, "by_vibrations_at_a_fixed_lattice": {"slope_at_300_K_meV_per_K": -1.9, "zero_point_shift_meV": -673, "shift_at_300_K_meV": -1046}, "by_thermal_expansion": {"slope_at_300_K_meV_per_K": 0.09, "zero_point_shift_meV": 14, "shift_at_300_K_meV": 36}, "valence_edge_at_a_fixed_lattice": {"at": "a point near k = (0.01, 0.6, 0.48)", "slope_at_300_K_meV_per_K": 1.25, "zero_point_shift_meV": 451, "shift_at_300_K_meV": 699}, "conduction_edge_at_a_fixed_lattice": {"at": "the zone-boundary point k = (0, 0, 0.5)", "slope_at_300_K_meV_per_K": -0.65, "zero_point_shift_meV": -222, "shift_at_300_K_meV": -347}, "frohlich_coupling": {"hole": 8.3, "electron": 3.6}, "frohlich_binding_meV": {"hole": 326, "electron": 144}, "frohlich_mass_m_e": {"hole": 2.5, "electron": 0.5}, "mean_electronic_permittivity": 2.9, "mean_static_permittivity": 12.2, "mean_polar_phonon_meV": 40, "mean_phonon_meV": 35, "rms_displacement_along_one_axis_pm": {"O": {"0 K": 5.6, "300 K": 9.9}, "F": {"0 K": 7.0, "300 K": 13.9}, "Sn": {"0 K": 3.6, "300 K": 9.3}}, "volume_change_in_a_learned_potential_percent": {"0 K": 0.75, "300 K": 1.44}, "axes_change_at_300_K_in_a_learned_potential_percent": {"a": 0.63, "b": 0.25, "c": 1.05}}, "structure": {"cell": {"a": 9.185, "b": 6.685, "c": 8.33, "beta": 116.46}, "sites": [["Sn", "2a", 0, 0, 0], ["Sn", "2c", 0, 0, 0.5], ["Sn", "4i", 0.4718, 0, 0.1759], ["O", "4g", 0, 0.3053, 0], ["F", "4i", 0.1038, 0, 0.2609], ["F", "4i", 0.2225, 0, -0.0014], ["F", "4i", 0.2995, 0, 0.6473], ["F", "8j", 0.087, 0.2908, 0.7001]], "relaxed_in": "r²SCAN", "starting_structure": "a measured one from the Crystallography Open Database"}, "ground_state": {"method": "r²SCAN", "program": "our DFT code", "energy_above_hull_meV_per_atom": 0, "band_gap_eV": 2.54, "band_gap_with_spin_orbit_eV": 2.54, "magnetic_order": "none"}, "notes_on_the_results": {"notes": ["Relaxed again for the vibrations, in the same cell, the atoms move by up to 0.01 Å.", "A second learned potential, PET-MAD, gives its own expansion, likewise of a structure that it relaxed, which moves the gap by +18 meV at 0 K and +48 meV at 300 K, with a slope of +0.136 meV/K.", "Halving that mesh moves the shifts at 0 and 300 K by 35 and 7 meV, and the slope by 0.15 meV/K.", "A hole couples so strongly that it may well trap itself, which this theory leaves out.", "In VASP's runs for the vibrations, the gap between the wave vectors of the ground state's edges is 2.41 eV before any shift."]}, "run_times": {"this_property": ["Our DFT code, r²SCAN single point (16 atoms, 48 k-points): 10 s on 4 vCPUs (AMD EPYC).", "Our DFT code, r²SCAN single point, 7 runs (16 atoms, 180 k-points): 8 to 10 s each on 16 vCPUs, summing to 60 s.", "Our DFT code, r²SCAN DFPT permittivity and Born charges with their ground state (16 atoms, 48 k-points, further k-points of its own for the field's response): 21 s on 16 vCPUs (AMD EPYC).", "The learned potential PET-OMAD, relaxation, and quasi-harmonic phonons in supercells (16-atom unit cell): 95 s on 16 vCPUs (AMD EPYC).", "Our DFT code, r²SCAN single point with band energies, 7 runs (16 atoms, 48 k-points): from 7 s (bands at 59 k-points) to 15 s (bands at 61 k-points) on 16 vCPUs, summing to 62 s.", "Our DFT code, r²SCAN single point with band energies (16 atoms, 48 k-points, bands at 1 k-point): 11 s on 4 vCPUs (Intel Xeon).", "The learned potential PET-MAD, relaxation, and quasi-harmonic phonons in supercells (16-atom unit cell): 1.7 min on 16 vCPUs (Intel Xeon)."]}}